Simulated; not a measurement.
{"material": "amorphous Fe₆₀Y₁₉B₁₄Si₇", "nominal_atomic_percent": {"B": 14.0, "Fe": 60.0, "Si": 7.0, "Y": 19.0}, "how_its_cells_were_made": "The learned potential PET-OMat-S 1.0 cooled 4 melts of about 100 atoms (starting temperature 3000 to 3200 K) at 82 to 89 K/ps, with its pressure corrected to DFT's, to 45% of their starting temperature, and then to 300 K in a few ps. VASP, in r²SCAN at one k-point, with collinear spin from a ferromagnetic start, then relaxed each glass's atoms and volume at 0 K. So fast a quench leaves more disorder than a real glass has, and the composition may really crystallise or unmix.", "cell": "Number 3 of 4. One cell's values scatter about the glass's.", "atoms_in_the_cell": {"B": 14, "Fe": 59, "Si": 7, "Y": 18}, "structure": {"method": "A learned potential's quench, relaxed in r²SCAN by VASP.", "cubic_cell_side_angstrom": 11.236, "positions_angstrom": {"B": [[10.41, 9.07, 9.96], [8.99, 8.21, 10.52], [2.91, 7.65, 8.21], [6.07, 8.7, 2.44], [9.02, 8.21, 3.88], [5.35, 0.43, 7.88], [8.29, 6.33, 1.66], [8.61, 1.98, 7.38], [5.93, 8.42, 6.72], [1.61, 6.49, 8.27], [6.68, 1.95, 9.97], [9.89, 0.41, 5.07], [8.45, 5.39, 6.87], [7.42, 2.79, 1.24]], "Fe": [[8.6, 6.09, 10.94], [2.58, 2.88, 7.11], [5.53, 10.63, 3.45], [9.62, 7.9, 1.84], [7.09, 7.44, 9.66], [7.72, 0.81, 5.89], [4.26, 1.23, 6.31], [7.96, 5.09, 8.83], [0.59, 3.25, 0.12], [5.63, 5.49, 9.54], [7.95, 9.58, 2.78], [5.79, 1.66, 0.72], [1.35, 8.23, 6.97], [9.39, 3.03, 0.59], [6.76, 6.51, 7.27], [6.74, 8.72, 4.8], [7.34, 7.16, 3.17], [5.82, 10.51, 6.13], [4.93, 3.23, 10.32], [10.12, 4.41, 9.96], [4.06, 11.08, 1.1], [9.76, 2.35, 5.71], [8.24, 4.4, 2.13], [3.26, 6.32, 9.82], [1.0, 5.59, 10.39], [0.83, 4.56, 8.17], [8.81, 2.34, 9.38], [9.52, 6.07, 3.41], [0.1, 9.95, 8.34], [9.9, 0.4, 7.21], [1.84, 8.95, 4.78], [7.3, 3.8, 10.7], [6.47, 10.51, 1.14], [7.42, 0.53, 8.5], [10.09, 5.19, 5.54], [7.43, 8.16, 0.82], [8.74, 9.98, 4.97], [2.77, 3.85, 9.51], [7.44, 9.86, 10.25], [10.62, 7.74, 5.12], [10.94, 7.48, 11.22], [4.96, 7.56, 8.38], [1.3, 8.14, 9.51], [5.38, 0.25, 10.07], [8.42, 7.02, 5.55], [1.14, 6.02, 6.07], [9.62, 3.81, 7.55], [10.56, 1.04, 0.57], [5.9, 3.2, 2.54], [2.84, 11.23, 3.14], [3.88, 8.47, 6.46], [9.29, 10.04, 0.64], [3.1, 1.65, 10.97], [7.98, 0.94, 11.19], [5.83, 9.73, 8.45], [1.64, 1.54, 1.66], [2.84, 9.06, 2.33], [0.62, 3.62, 6.03], [9.7, 11.13, 9.7]], "Si": [[2.14, 7.41, 0.47], [3.68, 10.38, 5.1], [10.99, 9.85, 6.0], [3.83, 1.78, 8.7], [5.85, 1.76, 4.63], [3.95, 1.88, 2.16], [10.43, 5.29, 1.1]], "Y": [[6.24, 3.05, 7.62], [4.41, 7.23, 4.07], [3.76, 5.4, 7.13], [2.92, 4.4, 1.08], [5.82, 5.75, 1.17], [4.67, 8.65, 11.02], [1.06, 6.63, 3.05], [0.56, 1.78, 8.88], [3.0, 10.35, 8.19], [3.39, 3.5, 4.4], [8.4, 9.22, 7.58], [8.25, 1.15, 3.0], [10.24, 6.82, 8.27], [1.28, 0.92, 5.45], [1.26, 10.29, 0.08], [11.05, 10.21, 3.07], [11.01, 3.28, 3.15], [7.27, 4.43, 4.71]]}}, "density": {"method": "The volume that VASP's r²SCAN gave after the learned potential's quench.", "known_error": "Against 31 measured amorphous metals it was 3% high on average, and its root-mean-square error in a change was 9%.", "g_per_cm3": 6.14}}